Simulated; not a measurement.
{"formula": "NiSnTaO6", "space_group": "P4_2nm", "property": "effective masses", "method": {"name": "r²SCAN+U without spin–orbit coupling or phonons, as the bare bands' conductivity masses, averaged over each edge's carriers at 300 K", "program": "The DFT code and BoltzTraP2 26.3.1"}, "notes": ["A carrier's mass is the harmonic mean over directions.", "The distance to the next band is the least at one k-point, among the states within 0.1 eV of the edge.", "A density-of-states mass is that of one band with both spins which would hold as many carriers.", "The moments are held in their order, which a real crystal may have lost at 300 K. Another order, even of nearly the same energy, can halve or double a heavy mass.", "These masses can depend strongly on the U, and with the same U two codes differed by a quarter in one of our tests. Real carriers in such a crystal may hop as small polarons, which are left out.", "Coordinates of k are in the reciprocal axes of the conventional cell.", "The remaining notes are on the crystal's structure and ground state.", "In our tests on oxides, the gap in r²SCAN with a U missed measured ones by 0.5 eV on average, and was about as often too wide as too narrow.", "r²SCAN+U can choose the wrong magnetic order, or give one to a crystal that really has none."], "caution": "Some of these results are doubtful; see the notes after them.", "values": {"electron_mass_mₑ": 3.5, "electron_masses_by_direction_mₑ": {"in the ab plane": 4.3, "along c": 2.6}, "electron_density_of_states_mass_mₑ": 5.2, "effective_density_of_conduction_states_at_300_K_per_cm3": 3e+20, "conduction_bottom_at": "near k = (0.18, 0.16, 0.5)", "distance_to_the_next_conduction_band_of_its_spin_eV": 0.0, "distance_to_the_conduction_bottom_of_the_other_spin_eV": 2.17, "hole_mass_mₑ": 1.6, "hole_masses_by_direction_mₑ": {"in the ab plane": 1.7, "along c": 1.5}, "hole_density_of_states_mass_mₑ": 2.7, "effective_density_of_valence_states_at_300_K_per_cm3": 1.1e+20, "valence_top_at": "near k = (0.5, 0.03, 0.5)", "distance_to_the_next_valence_band_of_its_spin_eV": 0.0, "distance_to_the_valence_top_of_the_other_spin_eV": 0.27}, "structure": {"cell": {"a": 4.704, "c": 9.103}, "sites": [["Ni", "2a", 0, 0, 0], ["Sn", "2a", 0, 0, 0.3329], ["Ta", "2a", 0, 0, 0.6646], ["O", "4c", 0.1877, 0.1877, 0.8354], ["O", "4c", 0.1951, 0.1951, 0.1599], ["O", "4c", 0.1965, 0.1965, 0.5067]], "relaxed_in": "r²SCAN+U (U = 2.4 eV on Ni)", "starting_structure": "a calculated one from the Alexandria database"}, "ground_state": {"method": "r²SCAN+U", "program": "dft", "energy_above_hull_meV_per_atom": 105, "magnetic_order": "ferromagnetic"}, "notes_on_the_results": {"notes": ["HSE06 puts the conduction bottom near k = (0.5, 0.12, 0.5), so the electrons' masses may differ from these.", "The gap of these bands, 0.26 eV, is well under HSE06's, 1.70, but HSE06 can overstate the gaps of such compounds, so either may be the nearer.", "The real crystal may be a metal, without these band edges."], "on_the_method": {"known_error": "We have no test on magnets or on bands as narrow as its electrons', whose masses depend strongly on the functional and the U, and whose real carriers often hop as small polarons."}}, "run_times": {"this_property": ["r²SCAN+U single point with band energies, 6 runs (18 atoms, 200 k-points, spin-polarised): from 19 s (bands at 40 k-points) to 90 s (bands at 320 k-points) on 16 vCPUs (AMD EPYC), summing to 5.4 min.", "r²SCAN+U single point with band energies (18 atoms, 200 k-points, bands at 2 k-points, spin-polarised): 38 s on 4 vCPUs (AMD EPYC).", "BoltzTraP2, band interpolation and Boltzmann transport (18 atoms, 6 bands, 527 irreducible k-points): 20 s on 4 vCPUs (AMD EPYC).", "Together these used 90 vCPU-minutes."]}}